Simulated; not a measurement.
{"formula": "Li3P", "space_group": "P6_3/mmc", "property": "point defect", "of": {"defect": "O on P's site"}, "method": {"name": "r²SCAN supercell at one k-point, searched from several starting structures in PBEsol, corrected for its size, and set against HSE06's band edges", "program": "VASP 6.6.1, with our DFT code for the band edges and the permittivity, and pydefect 0.10.1 for the correction"}, "notes": ["Charges from +1 to −1 were calculated, in a supercell of 64 atoms whose images lie 10.5 Å apart. There, at one mean-value k-point, away from Γ, VASP relaxed eleven defect structures with PBEsol, and then, with r²SCAN, the best at each charge that the defect held. A relaxation stops, often at its first step in the second functional, once it is predicted to gain under 4 meV more in the first or 8 meV in the second, and that gain is counted. One that runs out of steps may have up to 50 meV left. The size correction (after Kumagai and Oba) uses a static permittivity of 10.9 to 11.0 by axis.", "Aligned by the mean electrostatic potential, HSE06's valence-band top lies 0.32 eV below r²SCAN's, and its conduction-band bottom 0.13 eV below r²SCAN's, whose gap is 1.11 eV with the supercell's settings. Unless it is said below, a deep level stays put while those edges move, so its depth changes by that edge's shift.", "O₂ is taken as no richer than at 1000 K and 1 bar, and all else is at 0 K.", "Only the nearest neighbours are listed, so longer bonds may be left out."], "caution": "Some of these results are doubtful; see the notes after them.", "values": {"host_band_gap_eV": 1.3, "stable_charges": [1, 0], "transition_levels": [{"charges": "+1/0", "above_valence_band_eV": 1.27, "below_conduction_band_eV": 0.04, "kind": "shallow donor"}], "formation_energy_with_fermi_level_at_valence_band_top_eV": {"+1": 0.21, "0": 1.48}, "formation_energy_with_fermi_level_in_mid_gap_eV": 0.86, "growth_for_these_energies": {"favours_the_defect": "most", "chemical_potentials_from_elements_at_0_K_eV": {"O": -5.95, "P": -3.19}, "in_equilibrium_with": ["elemental Li", "solid Li₂O from the Materials Project"]}}, "structure": {"cell": {"a": 4.229, "c": 7.557}, "sites": [["Li", "2b", 0, 0, 0.25], ["Li", "4f", "1/3", "2/3", 0.5843], ["P", "2c", "1/3", "2/3", 0.25]], "relaxed_in": "r²SCAN", "starting_structure": "a measured one from the Crystallography Open Database"}, "ground_state": {"method": "r²SCAN", "program": "our DFT code", "energy_above_hull_meV_per_atom": 0, "magnetic_order": "none"}, "notes_on_the_results": {"notes": ["The level (+1/0) is shallow: no deeper state of its electron was found by a search that began in PBEsol, and a hydrogen-like model with a calculated band mass of 0.32 free-electron masses binds it by roughly 0.036 eV.", "At a charge of +1, it has 5 Li at 1.96 to 2.09 Å, where P had 11 Li at 2.44 to 2.74 Å (of which 6 Li are now 3.07 to 3.13 Å away).", "At a charge of −1 the extra electrons spread widely from each of the search's usual starting structures that settled in PBEsol, whose conduction band lies too low. So four distorted starting structures were relaxed again at a k-point where that band lies 0.78 eV higher. The lowest structure that kept those electrons localised was relaxed in r²SCAN at the usual k-point, and kept them there too.", "With the Fermi level at the valence-band top, the formation energy is 3.90 eV at a charge of −1. By these runs that charge is never stable, and in a larger cell the defect may not keep it.", "The remaining notes are on the crystal's structure and ground state.", "Learned potentials relaxed some other structures of this formula and put them higher, and DFT didn't calculate them, so one may still be lower.", "At its size, the gap in r²SCAN is typically 20 to 40% too narrow, by our tests, and can be under half the real one."], "on_the_method": {"known_error": "Twenty donors' levels were 0.15 eV from measured ones on average, but the seven deeper than 0.1 eV were 0.4 off and the worst 1.4; formation energies were 0.5 eV off for Schottky and Frenkel pairs, nearly all in halides, and a like calculation of neutral oxygen vacancies was 0.8 eV off."}}, "run_times": {"this_property": ["Our DFT code, r²SCAN single point (8 atoms, 108 k-points): 4 s on 4 vCPUs (Intel Xeon).", "Our DFT code, HSE06 single point with band energies (8 atoms, 196 k-points, bands at 2 k-points): 25 s on 16 vCPUs (Intel Xeon).", "Our DFT code, r²SCAN single point with band energies (8 atoms, 196 k-points, bands at 4 k-points): 6 s on 4 vCPUs (Intel Xeon).", "Our DFT code, r²SCAN DFPT Γ-point phonons, permittivity and Born charges with their ground state (8 atoms, 196 k-points, further k-points of its own for the field's response): 17 s on 16 vCPUs (Intel Xeon).", "pydefect, finite-size charge corrections, 11 runs: 2 to 3 s each on 4 vCPUs (AMD EPYC), summing to 25 s.", "Its runs, timed or not, include those on the perfect crystal, and any on an element, but not those behind its hull of competing phases."]}}